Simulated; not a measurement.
{"material": "amorphous Sm₀.₇B₀.₃O₁.₅ on Si", "family": "amorphous insulators on silicon, germanium and other cubic channels", "design": {"channel": "Si", "host": "Sm", "guest": "B", "share": 0.3, "nitrogen": 0}, "what": "band alignment of amorphous Sm₀.₇B₀.₃O₁.₅ and Si(001), as the mean of 10 stacks", "method": "A stack is periodic, with two abrupt interfaces on Si(001), and has no native oxide, interlayer, hydrogen or fixed charge. The insulator has just enough extra anions to take the electrons of the faces' cut bonds. The insulator was melted and quenched between the faces by the learned potential PET-MAD, with every mass set to 25 u, under restraints that keep the channel whole, its back bonds free of anions, the anions apart and the film unpolarised. Then r²SCAN relaxed it for up to about eight steps at one k-point, with the channel's inner planes held, and lined up the two sides by the potentials at their atoms. The insulator's edges are medians over 6 cells of the glass alone, which PET-MAD quenched and r²SCAN relaxed. They are from PBE0 with 1/ε∞ of exact exchange, in one snapshot of PET-MAD's zero-point and 300 K vibrations. The channel's edges are HSE06's at r²SCAN's lattice, with the valence edge raised as spin–orbit coupling raises r²SCAN's. The code is our DFT code, but for the channel's lattice and spin–orbit shift and the glass's ε∞, which are VASP's. The optical permittivity is from r²SCAN in VASP.", "check_against_measurements": {"summary": "This method failed its check, against internal photoemission from one group on 12 channels and photoemission from seven groups on silicon. Between channels, a change in the insulator's conduction edge over the channel's valence edge was 0.68 eV off (root mean square), where 0.5 was allowed and predicting no change gives 0.70. A change of insulator was 0.69 eV off for electrons, against 0.64, and 0.87 for holes, against 0.92. Without silica, both were about twice as far off as predicting no change. Against internal photoemission, the conduction edges of insulators other than silica lay 0.5 eV too low on silicon, on average, and 0.5 eV too high on germanium. Barriers for holes were 0.7 eV too high on average, and Al₂O₃'s and HfO₂'s on silicon 0.9 to 2.3 eV too high. Nine of the alloy channels weren't compared, SiGe among them. The channel's gap, which the barrier for electrons subtracts, is unchecked, as are the density, the permittivity and the bonds.", "properties": {}}, "known_limit": "Where our DFT code holds a lanthanide's 4f shell in the core, it uses pslibrary's PAW files with an added f projector. That projector was set by agreement with VASP, so a repeat in VASP isn't wholly independent.", "caveats": ["The potential feels no long-range field, and it sets where the ions near the interface end up, and so the interface's dipole. Melting eight pairs again in r²SCAN moved their mean barriers by up to 0.7 eV, and the standard errors leave that out.", "A stack has a gap if r²SCAN gives it over 0.3 eV at its one k-point. The others are averaged in, and the mean is unsound if they are the majority.", "The learned potential treated Sm as Y. DFT has Sm with its 4f shell in the core, so the edges leave out any 4f levels.", "By our own rule, a cell is partly crystallised if its cations' strongest Bragg peak is over half a perfect crystal's. Glassy ones have 0.15 to 0.4 of it, and some lie between.", "The hybrid's gaps of these glasses can miss those of real films by about 2 eV either way. Silica's is 9.9 eV against a measured 8.9 (Afanas'ev and Stesmans, 2000)."], "percent_of_stacks_with_a_gap": 100.0, "channel_gap_ev": 1.117, "values": {"electron_barrier_ev": 2.114, "hole_barrier_ev": 2.889, "insulator_gap_ev": 6.12, "density_g_cm3": 6.052, "optical_permittivity": 3.505}, "standard_errors_of_sampling": {"electron_barrier_ev": 0.109, "hole_barrier_ev": 0.097, "insulator_gap_ev": 0.106, "density_g_cm3": 0.062, "optical_permittivity": 0.035}, "standard_deviation_between_stacks_ev": 0.263, "with_the_glass_edges_from": {"r2scan": {"electron_barrier_ev": 1.419, "hole_barrier_ev": 1.75}, "hse06": {"electron_barrier_ev": 1.748, "hole_barrier_ev": 2.442}, "dielectric_dependent_pbe0_at_rest": {"electron_barrier_ev": 2.215, "hole_barrier_ev": 3.013}}, "partly_crystallised_but_counted_with_the_rest": {"stacks": "0 of 10", "cells_of_the_glass": "0 of 6"}, "definitions": "The barrier for holes is the channel's valence edge less the insulator's, and that for electrons is the insulator's conduction edge less the channel's. By our own rule, the glass's valence edge passes over one filled level for every 20 anions, which in oxides usually puts it 0.2 to 0.7 eV under the highest, and with nitrogen can put it further. Its conduction edge passes over up to as many empty levels that are spread over fewer than ten atoms.", "run_times": ["r²SCAN and HSE06 on the channel's crystal in our DFT code (8 atoms): 26 s on 16 vCPUs (Intel Xeon).", "melt, quench and vibrations of the glass with PET-MAD, 6 runs (100 atoms): 1,105 to 3,260 s each on 4 vCPUs (AMD EPYC, Intel Xeon).", "r²SCAN relaxation of the glass in our DFT code, 6 runs (100 atoms): 294 to 645 s each on 16 vCPUs (AMD EPYC, Intel Xeon).", "levels of the glass in our DFT code, once with HSE06 and twice with dielectric-dependent PBE0, 6 runs (100 atoms): 169 to 279 s each on 16 vCPUs (AMD EPYC, Intel Xeon).", "melt and quench of the insulator on the channel with PET-MAD, 10 runs (219 atoms): 625 to 1,197 s each on 16 vCPUs (AMD EPYC, Intel Xeon).", "r²SCAN relaxation of the stack in our DFT code, 10 runs (219 atoms): 126 to 310 s each on 16 vCPUs (AMD EPYC, Intel Xeon)."]}